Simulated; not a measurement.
{"formula": "La8Mg", "space_group": "I4/mmm", "property": "relaxed structure and formation energy", "method": {"name": "r²SCAN", "program": "dft", "known_error": "On alloys and other crystals with few anions or none in our tests, it missed measured formation enthalpies by 0.05 eV per atom and volumes by 1.5% on average. Its competing phases and elements may have used any of our builds. Put on one zero, their energies agreed within 0.13 meV per atom in nine of ten, but about one magnetic run in fifty ended in another state."}, "notes": ["The hull is built from a list of measured and predicted phases of these elements, in the same method. Most of those were relaxed by a learned potential and then loosely by DFT, which in a few left the potential's cell as it was.", "The states at the Fermi level are averaged over about 0.1 eV.", "A label such as La1 counts that element's sites, in the structure's order.", "The formation energy is relative to double hcp La and hcp Mg."], "structure": {"cell": {"a": 11.113, "c": 5.178}, "sites": [["La", "8h", 0.3303, 0.3303, 0], ["La", "8i", 0.3213, 0, 0], ["Mg", "2a", 0, 0, 0]], "relaxed_in": "r²SCAN", "before_relaxation": {"source": "a calculated one from the Alexandria database", "space_group": "I4/mmm", "cell": {"a": 11.052, "c": 5.217}, "sites": [["La", "8h", 0.3324, 0.3324, 0], ["La", "8i", 0.3279, 0, 0], ["Mg", "2a", 0, 0, 0]]}}, "values": {"formation_energy_eV_per_atom": 0.003, "energy_above_hull_meV_per_atom": 39, "cohesive_energy_eV_per_atom": 3.68, "band_gap_eV": 0.0, "states_at_fermi_level_per_eV_per_atom": 1.36, "unenhanced_sommerfeld_coefficient_mJ_per_K2_per_mol_of_atoms": 3.2, "density_g_per_cm3": 5.9, "volume_Å3_per_atom": 35.52, "magnetic_order": "none", "dimensions_of_bonding": 3, "is_polar": false, "nearest_neighbours_Å": {"La–Mg": 3.57, "La–La": 3.62}, "neighbours": {"La1": "10 La (6 at 3.62, 2 at 3.67 and 2 at 3.77 Å) and 2 Mg at 3.72 Å [cuboctahedron]", "La2": "1 Mg at 3.57 Å and 11 La at 3.62 to 3.97 Å [cuboctahedron]", "Mg": "12 La (4 at 3.57 and 8 at 3.72 Å) [cuboctahedron]"}, "energy_above_that_mixture_meV_per_atom": 39}, "notes_on_the_results": {"notes": ["DFT reaches this structure both by itself and after a learned potential has taken the relaxation's first steps. No distortion of lower symmetry was looked for, except any that an order of spins or orbitals brings, so the crystal may be unstable against one.", "Another structure of this formula, one from Alexandria in space group I4/mmm too but with its atoms arranged differently, lies 14 meV per atom below the crystal. That structure has a formation energy of −0.011 eV per atom and 36.8 Å³ per atom, and is listed with 9 atoms in its primitive cell. On its own mesh of k-points, that structure's gap is zero in r²SCAN.", "No lower state came from starting with parallel or opposed spins."]}, "run_times": {"relaxation_and_ground_state": ["The learned potential PET-MAD, first guess at the structure, which DFT may not use (9 atoms): 11 s on 4 vCPUs (AMD EPYC).", "r²SCAN single point, 8 runs (9 atoms): from 14 s (160 k-points, light settings) to 44 s (160 k-points, spin-polarised, light settings) on 4 vCPUs (AMD EPYC), summing to 4.1 min.", "r²SCAN single point, 10 runs (spin-polarised, light settings): from 16 s (18 atoms, 80 k-points) to 38 s (9 atoms, 160 k-points) on 16 vCPUs (AMD EPYC), summing to 3.8 min.", "r²SCAN relaxation, 5 runs (9 atoms): from 13 s (160 k-points, 3 steps) to 1.7 min (160 k-points, spin-polarised, 11 steps) on 16 vCPUs (AMD EPYC), summing to 3.9 min.", "r²SCAN relaxation (9 atoms, 45 k-points, spin-polarised, 3 steps): 33 s on 4 vCPUs (AMD EPYC).", "r²SCAN single point with band energies (9 atoms, 160 k-points, bands at 82 k-points): 14 s on 16 vCPUs (AMD EPYC).", "Together these used 2.4 vCPU-hours."]}}